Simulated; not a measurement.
{"material": "amorphous HfZnO₃ on GaN", "family": "amorphous insulators on GaN and silicon carbide", "design": {"channel": "GaN", "host": "Zn", "guest": "Hf", "share": 0.5, "nitrogen": 0}, "what": "one periodic stack of amorphous HfZnO₃ and GaN(0001), with two interfaces", "formula": "Ga120Hf24Zn24H18N120O81", "method": "Quenched from the melt with the learned potential PET-MAD, and partly relaxed in r²SCAN with the channel's inner planes held. The barriers use this stack's line-up, HSE06 edges for the channel, and dielectric-dependent PBE0 edges for the vibrating glass. The channel is two mirrored halves, whose backs are capped with hydrogen and face each other across a gap.", "check_against_measurements": {"summary": "Barriers for holes were compared with 18 photoemission values from three groups, mostly of simple oxides on GaN. A change of insulator within one group's values was 0.63 eV off, against 1.03 eV for predicting no change, but among the metal oxides alone it was hardly better than predicting no change. Barriers for electrons failed the same check (1.6 eV off, no better than no change), and oxynitrides, the interface's own dipole and the other properties are unchecked.", "properties": {"barrier for holes": {"bar": "missed, with an error in a change of 0.63 eV, where 0.5 was allowed and predicting no change gives 1.03", "least_change_taken_as_resolved": "0.65 eV"}}, "failed": {"barrier for electrons": "an error in a change of 1.63 eV, against a bar of 0.50 and 1.60 for predicting no change"}}, "known_limit": "Against 12 measured cases on GaN and SiC, ten of this method's conduction edges were within about 0.8 eV, as often high as low. MgO's was about 3 eV too low, and that of an oxide of Al and Ti 1.5 eV too high. So a change in the barrier for electrons between insulators was no better than predicting none.", "caveats": ["By our own rule, a cell is partly crystallised if its cations' strongest Bragg peak is over half a perfect crystal's. Glassy ones have 0.15 to 0.4 of it, and some lie between.", "The hybrid's gaps of these glasses can miss those of real films by about 2 eV either way. Silica's is 9.9 eV against a measured 8.9 (Afanas'ev and Stesmans, 2000), and MgO's barriers on GaN are 2.3 eV for holes and 0.1 for electrons, against a measured 1.2 and 2.8 (Supardan and colleagues, 2019)."], "against_photoemission": "This very pair wasn't compared. In the check's HfO₂ on GaN, the barrier for holes is 0.31 eV above the median of 2 series of measurements (whose values span 1.3 eV). In the check's ZnO on GaN, the barrier for holes is 0.71 eV below one group's measured value. This design may miss by another amount.", "quench_ps": 14.1, "partly_crystallised": false, "strongest_bragg_peak_of_the_cations": 0.322, "barriers_ev": {"electrons": 1.026, "holes": 0.83}, "r2scan_gap_at_one_k_point_ev": 2.259, "largest_force_left_ev_angstrom": 0.062, "structure_from_learned_potential": {"lattice_angstrom": [[9.567, 5.524, 0.0], [-9.567, 5.524, 0.0], [0.0, 0.0, 46.517]], "sites_fractional": [["Ga", 0.0001, 0.4985, 0.6023], ["Ga", 0.1669, 0.8326, 0.6025], ["Ga", 0.0023, 0.0001, 0.6025], ["Ga", 0.1666, 0.3318, 0.6032], ["Ga", 0.3348, 0.6652, 0.6035], ["Ga", 0.3354, 0.1677, 0.6023], ["Ga", 0.4972, 0.4984, 0.6038], ["Ga", 0.6699, 0.835, 0.6013], ["Ga", 0.496, 0.0011, 0.6042], ["Ga", 0.6684, 0.3344, 0.6016], ["Ga", 0.8355, 0.6666, 0.6021], ["Ga", 0.8327, 0.163, 0.603], ["N", 0.1683, 0.6654, 0.5896], ["N", 0.331, 0.9998, 0.589], ["N", 0.1679, 0.1673, 0.5891], ["N", 0.3321, 0.4987, 0.5896], ["N", 0.4999, 0.8338, 0.5899], ["N", 0.5008, 0.3348, 0.5891], ["N", 0.6661, 0.6641, 0.5896], ["N", 0.8368, 0.0002, 0.5886], ["N", 0.6662, 0.1648, 0.5899], ["N", 0.8363, 0.5014, 0.5886], ["N", 0.0007, 0.8331, 0.5888], ["N", 0.9998, 0.3317, 0.5895], ["Ga", 0.1671, 0.6665, 0.5474], ["Ga", 0.3332, 0.0, 0.5472], ["Ga", 0.1669, 0.1668, 0.5473], ["Ga", 0.3332, 0.4999, 0.5475], ["Ga", 0.4996, 0.8335, 0.5476], ["Ga", 0.4999, 0.3338, 0.5472], ["Ga", 0.6663, 0.6658, 0.5474], ["Ga", 0.8342, 0.0003, 0.5469], ["Ga", 0.6666, 0.166, 0.5476], ["Ga", 0.8339, 0.5004, 0.5469], ["Ga", 0.0002, 0.8334, 0.5471], ["Ga", 0.0002, 0.3331, 0.5474], ["N", 0.0, 0.5, 0.5336], ["N", 0.1667, 0.8333, 0.5336], ["N", 0.0, 0.0, 0.5336], ["N", 0.1667, 0.3333, 0.5336], ["N", 0.3333, 0.6667, 0.5336], ["N", 0.3333, 0.1667, 0.5336], ["N", 0.5, 0.5, 0.5336], ["N", 0.6667, 0.8333, 0.5336], ["N", 0.5, 0.0, 0.5336], ["N", 0.6667, 0.3333, 0.5336], ["N", 0.8333, 0.6667, 0.5336], ["N", 0.8333, 0.1667, 0.5336], ["Ga", 0.0, 0.5, 0.4915], ["Ga", 0.1667, 0.8333, 0.4915], ["Ga", 0.0, 0.0, 0.4915], ["Ga", 0.1667, 0.3333, 0.4915], ["Ga", 0.3333, 0.6667, 0.4915], ["Ga", 0.3333, 0.1667, 0.4915], ["Ga", 0.5, 0.5, 0.4915], ["Ga", 0.6667, 0.8333, 0.4915], ["Ga", 0.5, 0.0, 0.4915], ["Ga", 0.6667, 0.3333, 0.4915], ["Ga", 0.8333, 0.6667, 0.4915], ["Ga", 0.8333, 0.1667, 0.4915], ["N", 0.1667, 0.6667, 0.4777], ["N", 0.3333, 1.0, 0.4777], ["N", 0.1667, 0.1667, 0.4777], ["N", 0.3333, 0.5, 0.4777], ["N", 0.5, 0.8333, 0.4777], ["N", 0.5, 0.3333, 0.4777], ["N", 0.6667, 0.6667, 0.4777], ["N", 0.8333, 1.0, 0.4777], ["N", 0.6667, 0.1667, 0.4777], ["N", 0.8333, 0.5, 0.4777], ["N", 0.0, 0.8333, 0.4777], ["N", 1.0, 0.3333, 0.4777], ["Ga", 0.1667, 0.6667, 0.4357], ["Ga", 0.3333, 1.0, 0.4357], ["Ga", 0.1667, 0.1667, 0.4357], ["Ga", 0.3333, 0.5, 0.4357], ["Ga", 0.5, 0.8333, 0.4357], ["Ga", 0.5, 0.3333, 0.4357], ["Ga", 0.6667, 0.6667, 0.4357], ["Ga", 0.8333, 1.0, 0.4357], ["Ga", 0.6667, 0.1667, 0.4357], ["Ga", 0.8333, 0.5, 0.4357], ["Ga", 0.0, 0.8333, 0.4357], ["Ga", 1.0, 0.3333, 0.4357], ["N", 0.0, 0.5, 0.4219], ["N", 0.1667, 0.8333, 0.4219], ["N", 0.0, 0.0, 0.4219], ["N", 0.1667, 0.3333, 0.4219], ["N", 0.3333, 0.6667, 0.4219], ["N", 0.3333, 0.1667, 0.4219], ["N", 0.5, 0.5, 0.4219], ["N", 0.6667, 0.8333, 0.4219], ["N", 0.5, 0.0, 0.4219], ["N", 0.6667, 0.3333, 0.4219], ["N", 0.8333, 0.6667, 0.4219], ["N", 0.8333, 0.1667, 0.4219], ["Ga", 0.0, 0.5, 0.3798], ["Ga", 0.1667, 0.8333, 0.3798], ["Ga", 0.0, 0.0, 0.3798], ["Ga", 0.1667, 0.3333, 0.3798], ["Ga", 0.3333, 0.6667, 0.3798], ["Ga", 0.3333, 0.1667, 0.3798], ["Ga", 0.5, 0.5, 0.3798], ["Ga", 0.6667, 0.8333, 0.3798], ["Ga", 0.5, 0.0, 0.3798], ["Ga", 0.6667, 0.3333, 0.3798], ["Ga", 0.8333, 0.6667, 0.3798], ["Ga", 0.8333, 0.1667, 0.3798], ["N", 0.1667, 0.6667, 0.3661], ["N", 0.3333, 1.0, 0.3661], ["N", 0.1667, 0.1667, 0.3661], ["N", 0.3333, 0.5, 0.3661], ["N", 0.5, 0.8333, 0.3661], ["N", 0.5, 0.3333, 0.3661], ["N", 0.6667, 0.6667, 0.3661], ["N", 0.8333, 1.0, 0.3661], ["N", 0.6667, 0.1667, 0.3661], ["N", 0.8333, 0.5, 0.3661], ["N", 0.0, 0.8333, 0.3661], ["N", 1.0, 0.3333, 0.3661], ["H", 0.3333, 1.0, 0.3441], ["H", 0.1667, 0.1667, 0.3441], ["H", 0.3333, 0.5, 0.3441], ["H", 0.5, 0.8333, 0.3441], ["H", 0.6667, 0.6667, 0.3441], ["H", 0.6667, 0.1667, 0.3441], ["H", 0.8333, 0.5, 0.3441], ["H", 0.0, 0.8333, 0.3441], ["H", 1.0, 0.3333, 0.3441], ["Ga", 0.9997, 0.4998, 0.0005], ["Ga", 0.1678, 0.8312, 0.0], ["Ga", 0.0058, 0.0018, 0.999], ["Ga", 0.167, 0.3336, 0.9993], ["Ga", 0.3336, 0.665, 0.9992], ["Ga", 0.3341, 0.1668, 0.9998], ["Ga", 0.5013, 0.5017, 1.0], ["Ga", 0.6663, 0.8352, 0.9988], ["Ga", 0.4988, 0.9981, 0.0003], ["Ga", 0.6679, 0.33, 0.0015], ["Ga", 0.8333, 0.6706, 0.0017], ["Ga", 0.8347, 0.1652, 0.9997], ["N", 0.168, 0.6649, 0.0137], ["N", 0.3334, 0.0003, 0.0135], ["N", 0.1692, 0.1691, 0.0137], ["N", 0.3337, 0.4991, 0.0133], ["N", 0.4999, 0.8317, 0.0137], ["N", 0.5007, 0.3342, 0.0136], ["N", 0.6649, 0.6691, 0.0139], ["N", 0.8355, 0.9985, 0.0126], ["N", 0.6679, 0.1629, 0.0142], ["N", 0.8327, 0.5007, 0.0139], ["N", 0.0033, 0.8357, 0.0143], ["N", 0.9998, 0.3325, 0.0136], ["Ga", 0.1673, 0.6667, 0.0557], ["Ga", 0.3334, 0.0002, 0.0556], ["Ga", 0.1669, 0.167, 0.0555], ["Ga", 0.3332, 0.4998, 0.0554], ["Ga", 0.5002, 0.8328, 0.0556], ["Ga", 0.4997, 0.3335, 0.0557], ["Ga", 0.6661, 0.6672, 0.0558], ["Ga", 0.8336, 0.9995, 0.0552], ["Ga", 0.667, 0.1657, 0.056], ["Ga", 0.8335, 0.5001, 0.0559], ["Ga", 0.001, 0.8343, 0.0559], ["Ga", 0.0001, 0.333, 0.0556], ["N", 0.0, 0.5, 0.0696], ["N", 0.1667, 0.8333, 0.0696], ["N", 0.0, 0.0, 0.0696], ["N", 0.1667, 0.3333, 0.0696], ["N", 0.3333, 0.6667, 0.0696], ["N", 0.3333, 0.1667, 0.0696], ["N", 0.5, 0.5, 0.0696], ["N", 0.6667, 0.8333, 0.0696], ["N", 0.5, 0.0, 0.0696], ["N", 0.6667, 0.3333, 0.0696], ["N", 0.8333, 0.6667, 0.0696], ["N", 0.8333, 0.1667, 0.0696], ["Ga", 0.0, 0.5, 0.1117], ["Ga", 0.1667, 0.8333, 0.1117], ["Ga", 0.0, 0.0, 0.1117], ["Ga", 0.1667, 0.3333, 0.1117], ["Ga", 0.3333, 0.6667, 0.1117], ["Ga", 0.3333, 0.1667, 0.1117], ["Ga", 0.5, 0.5, 0.1117], ["Ga", 0.6667, 0.8333, 0.1117], ["Ga", 0.5, 0.0, 0.1117], ["Ga", 0.6667, 0.3333, 0.1117], ["Ga", 0.8333, 0.6667, 0.1117], ["Ga", 0.8333, 0.1667, 0.1117], ["N", 0.1667, 0.6667, 0.1254], ["N", 0.3333, 1.0, 0.1254], ["N", 0.1667, 0.1667, 0.1254], ["N", 0.3333, 0.5, 0.1254], ["N", 0.5, 0.8333, 0.1254], ["N", 0.5, 0.3333, 0.1254], ["N", 0.6667, 0.6667, 0.1254], ["N", 0.8333, 1.0, 0.1254], ["N", 0.6667, 0.1667, 0.1254], ["N", 0.8333, 0.5, 0.1254], ["N", 0.0, 0.8333, 0.1254], ["N", 1.0, 0.3333, 0.1254], ["Ga", 0.1667, 0.6667, 0.1675], ["Ga", 0.3333, 1.0, 0.1675], ["Ga", 0.1667, 0.1667, 0.1675], ["Ga", 0.3333, 0.5, 0.1675], ["Ga", 0.5, 0.8333, 0.1675], ["Ga", 0.5, 0.3333, 0.1675], ["Ga", 0.6667, 0.6667, 0.1675], ["Ga", 0.8333, 1.0, 0.1675], ["Ga", 0.6667, 0.1667, 0.1675], ["Ga", 0.8333, 0.5, 0.1675], ["Ga", 0.0, 0.8333, 0.1675], ["Ga", 1.0, 0.3333, 0.1675], ["N", 0.0, 0.5, 0.1813], ["N", 0.1667, 0.8333, 0.1813], ["N", 0.0, 0.0, 0.1813], ["N", 0.1667, 0.3333, 0.1813], ["N", 0.3333, 0.6667, 0.1813], ["N", 0.3333, 0.1667, 0.1813], ["N", 0.5, 0.5, 0.1813], ["N", 0.6667, 0.8333, 0.1813], ["N", 0.5, 0.0, 0.1813], ["N", 0.6667, 0.3333, 0.1813], ["N", 0.8333, 0.6667, 0.1813], ["N", 0.8333, 0.1667, 0.1813], ["Ga", 0.0, 0.5, 0.2233], ["Ga", 0.1667, 0.8333, 0.2233], ["Ga", 0.0, 0.0, 0.2233], ["Ga", 0.1667, 0.3333, 0.2233], ["Ga", 0.3333, 0.6667, 0.2233], ["Ga", 0.3333, 0.1667, 0.2233], ["Ga", 0.5, 0.5, 0.2233], ["Ga", 0.6667, 0.8333, 0.2233], ["Ga", 0.5, 0.0, 0.2233], ["Ga", 0.6667, 0.3333, 0.2233], ["Ga", 0.8333, 0.6667, 0.2233], ["Ga", 0.8333, 0.1667, 0.2233], ["N", 0.1667, 0.6667, 0.2371], ["N", 0.3333, 1.0, 0.2371], ["N", 0.1667, 0.1667, 0.2371], ["N", 0.3333, 0.5, 0.2371], ["N", 0.5, 0.8333, 0.2371], ["N", 0.5, 0.3333, 0.2371], ["N", 0.6667, 0.6667, 0.2371], ["N", 0.8333, 1.0, 0.2371], ["N", 0.6667, 0.1667, 0.2371], ["N", 0.8333, 0.5, 0.2371], ["N", 0.0, 0.8333, 0.2371], ["N", 1.0, 0.3333, 0.2371], ["H", 0.3333, 1.0, 0.259], ["H", 0.1667, 0.1667, 0.259], ["H", 0.3333, 0.5, 0.259], ["H", 0.5, 0.8333, 0.259], ["H", 0.6667, 0.6667, 0.259], ["H", 0.6667, 0.1667, 0.259], ["H", 0.8333, 0.5, 0.259], ["H", 0.0, 0.8333, 0.259], ["H", 1.0, 0.3333, 0.259], ["Zn", 0.7483, 0.9355, 0.8407], ["O", 0.1798, 0.9977, 0.6869], ["Hf", 0.604, 0.1116, 0.8733], ["O", 0.0541, 0.304, 0.8346], ["O", 0.1571, 0.4927, 0.6842], ["Zn", 0.521, 0.8562, 0.6581], ["O", 0.5377, 0.7013, 0.6871], ["Zn", 0.0208, 0.67, 0.835], ["O", 0.2698, 0.4541, 0.7855], ["O", 0.2205, 0.2574, 0.8643], ["O", 0.8398, 0.1657, 0.9592], ["Zn", 0.6654, 0.6657, 0.6587], ["O", 0.1421, 0.0045, 0.9039], ["O", 0.4976, 0.9827, 0.9609], ["O", 0.6127, 0.0171, 0.9094], ["Hf", 0.9916, 0.8506, 0.8825], ["O", 0.4126, 0.1159, 0.8552], ["O", 0.6777, 0.514, 0.6865], ["O", 0.0001, 0.6631, 0.6869], ["O", 0.1243, 0.8626, 0.8465], ["O", 0.5188, 0.6855, 0.9108], ["O", 0.6095, 0.668, 0.8015], ["Zn", 0.0275, 0.8362, 0.7656], ["O", 0.6032, 0.4639, 0.8731], ["Hf", 0.4735, 0.8293, 0.9339], ["O", 0.3506, 0.5877, 0.8395], ["O", 0.6979, 0.5099, 0.9219], ["O", 0.851, 0.8517, 0.6927], ["Zn", 0.8013, 0.9878, 0.6692], ["O", 0.8349, 0.3251, 0.6891], ["Hf", 0.824, 0.4853, 0.6688], ["Zn", 0.7521, 0.9773, 0.7672], ["Zn", 0.9823, 0.6629, 0.9465], ["O", 0.3403, 0.7683, 0.8985], ["O", 0.1466, 0.8067, 0.6421], ["O", 0.7116, 0.3321, 0.7431], ["Hf", 0.9873, 0.3491, 0.9344], ["O", 0.3526, 0.6667, 0.9595], ["O", 0.3433, 0.1824, 0.6421], ["Zn", 0.1817, 0.9775, 0.9426], ["O", 0.9857, 0.511, 0.8639], ["O", 0.9931, 0.9857, 0.7566], ["O", 0.7897, 0.2856, 0.7972], ["O", 0.3582, 0.337, 0.9138], ["Hf", 0.6808, 0.1646, 0.7192], ["Zn", 0.8657, 0.9995, 0.9386], ["O", 0.8248, 0.0084, 0.8038], ["O", 0.8455, 0.6517, 0.8547], ["O", 0.3342, 0.822, 0.6925], ["O", 0.4482, 0.0992, 0.7989], ["O", 0.9893, 0.4975, 0.9607], ["O", 0.642, 0.2925, 0.9627], ["O", 0.3358, 0.3392, 0.6896], ["O", 0.163, 0.3214, 0.6436], ["O", 0.8129, 0.1492, 0.8599], ["Hf", 0.2286, 0.5569, 0.7564], ["O", 0.3443, 0.5976, 0.7218], ["O", 0.666, 0.84, 0.9573], ["O", 0.532, 0.228, 0.9035], ["O", 0.9917, 0.1735, 0.9131], ["Zn", 0.4421, 0.6695, 0.8], ["O", 0.3342, 0.1714, 0.9593], ["O", 0.6785, 0.3614, 0.6403], ["Hf", 0.1792, 0.6791, 0.6691], ["Zn", 0.6769, 0.5976, 0.772], ["Zn", 0.3877, 0.0261, 0.6773], ["Zn", 0.174, 0.2008, 0.9351], ["Zn", 0.0102, 0.0654, 0.7947], ["O", 0.8363, 0.8329, 0.9107], ["O", 0.0144, 0.1626, 0.6895], ["Hf", 0.5164, 0.3328, 0.9385], ["O", 0.997, 0.5327, 0.8077], ["Zn", 0.5115, 0.3331, 0.6636], ["O", 0.0249, 0.9988, 0.6424], ["O", 0.6428, 0.7419, 0.8554], ["O", 0.8432, 0.6732, 0.6427], ["O", 0.9425, 0.9784, 0.8583], ["O", 0.8215, 0.1249, 0.7376], ["O", 0.3671, 0.7488, 0.7707], ["O", 0.1926, 0.1563, 0.8099], ["O", 0.9925, 0.4869, 0.6429], ["O", 0.1606, 0.8175, 0.9605], ["O", 0.5144, 0.9976, 0.7397], ["Hf", 0.3558, 0.5216, 0.6783], ["O", 0.6491, 0.8201, 0.743], ["Hf", 0.4961, 0.8183, 0.7211], ["Zn", 0.3209, 0.5013, 0.9344], ["O", 0.1977, 0.898, 0.786], ["Hf", 0.6877, 0.6807, 0.9342], ["Hf", 0.6506, 0.574, 0.8356], ["O", 0.7146, 0.3137, 0.8547], ["Hf", 0.8697, 0.4699, 0.7719], ["O", 0.9871, 0.6738, 0.9042], ["Hf", 0.1902, 0.1692, 0.6684], ["Hf", 0.0084, 0.1693, 0.8705], ["Hf", 0.7977, 0.4795, 0.8867], ["Hf", 0.2605, 0.3702, 0.825], ["O", 0.4875, 0.5037, 0.6439], ["O", 0.579, 0.5322, 0.7375], ["O", 0.6387, 0.9805, 0.6924], ["O", 0.0311, 0.0251, 0.9595], ["Zn", 0.1371, 0.6236, 0.8942], ["O", 0.5141, 0.5053, 0.9594], ["O", 0.1613, 0.3452, 0.9593], ["Zn", 0.6655, 0.1517, 0.942], ["O", 0.3322, 0.6594, 0.6443], ["Zn", 0.3851, 0.9466, 0.7714], ["Zn", 0.9446, 0.0545, 0.7247], ["Zn", 0.5864, 0.3805, 0.7218], ["Hf", 0.8973, 0.3487, 0.8339], ["Hf", 0.2671, 0.0283, 0.8214], ["O", 0.6983, 0.4726, 0.8022], ["O", 0.5264, 0.205, 0.6958], ["Hf", 0.0025, 0.8386, 0.6696], ["O", 0.8778, 0.654, 0.7623], ["O", 0.4693, 0.9846, 0.6429], ["Zn", 0.6948, 0.702, 0.7171], ["O", 0.4455, 0.3859, 0.8323], ["O", 0.5426, 0.9253, 0.8525], ["O", 0.8338, 0.3424, 0.9105], ["O", 0.6786, 0.8388, 0.6409], ["O", 0.1551, 0.4725, 0.9102], ["Hf", 0.9897, 0.312, 0.6681], ["Zn", 0.6068, 0.2711, 0.8057], ["Hf", 0.4167, 0.2857, 0.8745], ["O", 0.0358, 0.5006, 0.749], ["O", 0.8536, 0.1571, 0.6423], ["O", 0.8361, 0.6953, 0.9628], ["Hf", 0.467, 0.7323, 0.8695]]}, "structure_after_r2scan": {"lattice_angstrom": [[9.567, 5.524, 0.0], [-9.567, 5.524, 0.0], [0.0, 0.0, 46.517]], "sites_fractional": [["Ga", 0.9983, 0.4978, 0.6024], ["Ga", 0.1654, 0.8321, 0.6027], ["Ga", 0.0011, 0.9997, 0.6027], ["Ga", 0.1654, 0.3314, 0.6034], ["Ga", 0.3332, 0.6648, 0.6036], ["Ga", 0.334, 0.1673, 0.6026], ["Ga", 0.4965, 0.4982, 0.6042], ["Ga", 0.6689, 0.8349, 0.6016], ["Ga", 0.4947, 0.0003, 0.6045], ["Ga", 0.6671, 0.3339, 0.6019], ["Ga", 0.8342, 0.6659, 0.6022], ["Ga", 0.8316, 0.1623, 0.6032], ["N", 0.1668, 0.6649, 0.5897], ["N", 0.33, 0.9995, 0.5892], ["N", 0.1668, 0.167, 0.5893], ["N", 0.3313, 0.4983, 0.5898], ["N", 0.4987, 0.8334, 0.5899], ["N", 0.4997, 0.3345, 0.5892], ["N", 0.665, 0.6639, 0.5897], ["N", 0.8359, 0.9999, 0.5886], ["N", 0.665, 0.1644, 0.5901], ["N", 0.8349, 0.5006, 0.5886], ["N", 0.9996, 0.8329, 0.5889], ["N", 0.9989, 0.3314, 0.5896], ["Ga", 0.1669, 0.6664, 0.5475], ["Ga", 0.3331, 0.0001, 0.5474], ["Ga", 0.1667, 0.1669, 0.5474], ["Ga", 0.3332, 0.4998, 0.5477], ["Ga", 0.4995, 0.8336, 0.5478], ["Ga", 0.4998, 0.3339, 0.5474], ["Ga", 0.6662, 0.6658, 0.5476], ["Ga", 0.8341, 0.0003, 0.5471], ["Ga", 0.6663, 0.1659, 0.5478], ["Ga", 0.8338, 0.5003, 0.547], ["Ga", 0.0001, 0.8335, 0.5472], ["Ga", 0.0001, 0.333, 0.5475], ["N", 0.0, 0.5, 0.5336], ["N", 0.1667, 0.8333, 0.5336], ["N", 0.0, 0.0, 0.5336], ["N", 0.1667, 0.3333, 0.5336], ["N", 0.3333, 0.6667, 0.5336], ["N", 0.3333, 0.1667, 0.5336], ["N", 0.5, 0.5, 0.5336], ["N", 0.6667, 0.8333, 0.5336], ["N", 0.5, 0.0, 0.5336], ["N", 0.6667, 0.3333, 0.5336], ["N", 0.8333, 0.6667, 0.5336], ["N", 0.8333, 0.1667, 0.5336], ["Ga", 0.0, 0.5, 0.4915], ["Ga", 0.1667, 0.8333, 0.4915], ["Ga", 0.0, 0.0, 0.4915], ["Ga", 0.1667, 0.3333, 0.4915], ["Ga", 0.3333, 0.6667, 0.4915], ["Ga", 0.3333, 0.1667, 0.4915], ["Ga", 0.5, 0.5, 0.4915], ["Ga", 0.6667, 0.8333, 0.4915], ["Ga", 0.5, 0.0, 0.4915], ["Ga", 0.6667, 0.3333, 0.4915], ["Ga", 0.8333, 0.6667, 0.4915], ["Ga", 0.8333, 0.1667, 0.4915], ["N", 0.1667, 0.6667, 0.4777], ["N", 0.3333, 1.0, 0.4777], ["N", 0.1667, 0.1667, 0.4777], ["N", 0.3333, 0.5, 0.4777], ["N", 0.5, 0.8333, 0.4777], ["N", 0.5, 0.3333, 0.4777], ["N", 0.6667, 0.6667, 0.4777], ["N", 0.8333, 1.0, 0.4777], ["N", 0.6667, 0.1667, 0.4777], ["N", 0.8333, 0.5, 0.4777], ["N", 0.0, 0.8333, 0.4777], ["N", 1.0, 0.3333, 0.4777], ["Ga", 0.1667, 0.6667, 0.4357], ["Ga", 0.3333, 1.0, 0.4357], ["Ga", 0.1667, 0.1667, 0.4357], ["Ga", 0.3333, 0.5, 0.4357], ["Ga", 0.5, 0.8333, 0.4357], ["Ga", 0.5, 0.3333, 0.4357], ["Ga", 0.6667, 0.6667, 0.4357], ["Ga", 0.8333, 1.0, 0.4357], ["Ga", 0.6667, 0.1667, 0.4357], ["Ga", 0.8333, 0.5, 0.4357], ["Ga", 0.0, 0.8333, 0.4357], ["Ga", 1.0, 0.3333, 0.4357], ["N", 0.0, 0.5, 0.4219], ["N", 0.1667, 0.8333, 0.4219], ["N", 0.0, 0.0, 0.4219], ["N", 0.1667, 0.3333, 0.4219], ["N", 0.3333, 0.6667, 0.4219], ["N", 0.3333, 0.1667, 0.4219], ["N", 0.5, 0.5, 0.4219], ["N", 0.6667, 0.8333, 0.4219], ["N", 0.5, 0.0, 0.4219], ["N", 0.6667, 0.3333, 0.4219], ["N", 0.8333, 0.6667, 0.4219], ["N", 0.8333, 0.1667, 0.4219], ["Ga", 0.0, 0.5, 0.3798], ["Ga", 0.1667, 0.8333, 0.3798], ["Ga", 0.0, 0.0, 0.3798], ["Ga", 0.1667, 0.3333, 0.3798], ["Ga", 0.3333, 0.6667, 0.3798], ["Ga", 0.3333, 0.1667, 0.3798], ["Ga", 0.5, 0.5, 0.3798], ["Ga", 0.6667, 0.8333, 0.3798], ["Ga", 0.5, 0.0, 0.3798], ["Ga", 0.6667, 0.3333, 0.3798], ["Ga", 0.8333, 0.6667, 0.3798], ["Ga", 0.8333, 0.1667, 0.3798], ["N", 0.1667, 0.6667, 0.3661], ["N", 0.3333, 1.0, 0.3661], ["N", 0.1667, 0.1667, 0.3661], ["N", 0.3333, 0.5, 0.3661], ["N", 0.5, 0.8333, 0.3661], ["N", 0.5, 0.3333, 0.3661], ["N", 0.6667, 0.6667, 0.3661], ["N", 0.8333, 1.0, 0.3661], ["N", 0.6667, 0.1667, 0.3661], ["N", 0.8333, 0.5, 0.3661], ["N", 0.0, 0.8333, 0.3661], ["N", 1.0, 0.3333, 0.3661], ["H", 0.3333, 1.0, 0.3441], ["H", 0.1667, 0.1667, 0.3441], ["H", 0.3333, 0.5, 0.3441], ["H", 0.5, 0.8333, 0.3441], ["H", 0.6667, 0.6667, 0.3441], ["H", 0.6667, 0.1667, 0.3441], ["H", 0.8333, 0.5, 0.3441], ["H", 0.0, 0.8333, 0.3441], ["H", 1.0, 0.3333, 0.3441], ["Ga", 0.9998, 0.5011, 0.0008], ["Ga", 0.1677, 0.8325, 0.0002], ["Ga", 0.0056, 0.0031, 0.9992], ["Ga", 0.1669, 0.3348, 0.9993], ["Ga", 0.334, 0.6662, 0.9994], ["Ga", 0.3341, 0.1682, 0.9998], ["Ga", 0.5014, 0.503, 0.0001], ["Ga", 0.6663, 0.8364, 0.999], ["Ga", 0.4987, 0.999, 0.0007], ["Ga", 0.6674, 0.331, 0.0016], ["Ga", 0.8331, 0.6719, 0.0018], ["Ga", 0.8349, 0.1667, 0.9999], ["N", 0.1685, 0.6663, 0.0138], ["N", 0.3335, 0.0016, 0.0137], ["N", 0.1693, 0.1704, 0.0137], ["N", 0.3337, 0.5001, 0.0134], ["N", 0.5001, 0.8326, 0.0139], ["N", 0.5007, 0.3354, 0.0137], ["N", 0.6648, 0.6704, 0.014], ["N", 0.8356, 0.9999, 0.0128], ["N", 0.6681, 0.1643, 0.0144], ["N", 0.8325, 0.502, 0.0139], ["N", 0.0032, 0.8368, 0.0144], ["N", 0.0001, 0.3339, 0.0137], ["Ga", 0.1674, 0.6668, 0.0557], ["Ga", 0.3333, 0.0003, 0.0556], ["Ga", 0.167, 0.1673, 0.0555], ["Ga", 0.3332, 0.4999, 0.0554], ["Ga", 0.5002, 0.8329, 0.0556], ["Ga", 0.4996, 0.3336, 0.0557], ["Ga", 0.666, 0.6674, 0.0558], ["Ga", 0.8337, 0.9997, 0.0552], ["Ga", 0.667, 0.1659, 0.056], ["Ga", 0.8334, 0.5003, 0.0559], ["Ga", 0.001, 0.8345, 0.0559], ["Ga", 0.0002, 0.3332, 0.0556], ["N", 0.0, 0.5, 0.0696], ["N", 0.1667, 0.8333, 0.0696], ["N", 0.0, 0.0, 0.0696], ["N", 0.1667, 0.3333, 0.0696], ["N", 0.3333, 0.6667, 0.0696], ["N", 0.3333, 0.1667, 0.0696], ["N", 0.5, 0.5, 0.0696], ["N", 0.6667, 0.8333, 0.0696], ["N", 0.5, 0.0, 0.0696], ["N", 0.6667, 0.3333, 0.0696], ["N", 0.8333, 0.6667, 0.0696], ["N", 0.8333, 0.1667, 0.0696], ["Ga", 0.0, 0.5, 0.1117], ["Ga", 0.1667, 0.8333, 0.1117], ["Ga", 0.0, 0.0, 0.1117], ["Ga", 0.1667, 0.3333, 0.1117], ["Ga", 0.3333, 0.6667, 0.1117], ["Ga", 0.3333, 0.1667, 0.1117], ["Ga", 0.5, 0.5, 0.1117], ["Ga", 0.6667, 0.8333, 0.1117], ["Ga", 0.5, 0.0, 0.1117], ["Ga", 0.6667, 0.3333, 0.1117], ["Ga", 0.8333, 0.6667, 0.1117], ["Ga", 0.8333, 0.1667, 0.1117], ["N", 0.1667, 0.6667, 0.1254], ["N", 0.3333, 1.0, 0.1254], ["N", 0.1667, 0.1667, 0.1254], ["N", 0.3333, 0.5, 0.1254], ["N", 0.5, 0.8333, 0.1254], ["N", 0.5, 0.3333, 0.1254], ["N", 0.6667, 0.6667, 0.1254], ["N", 0.8333, 1.0, 0.1254], ["N", 0.6667, 0.1667, 0.1254], ["N", 0.8333, 0.5, 0.1254], ["N", 0.0, 0.8333, 0.1254], ["N", 1.0, 0.3333, 0.1254], ["Ga", 0.1667, 0.6667, 0.1675], ["Ga", 0.3333, 1.0, 0.1675], ["Ga", 0.1667, 0.1667, 0.1675], ["Ga", 0.3333, 0.5, 0.1675], ["Ga", 0.5, 0.8333, 0.1675], ["Ga", 0.5, 0.3333, 0.1675], ["Ga", 0.6667, 0.6667, 0.1675], ["Ga", 0.8333, 1.0, 0.1675], ["Ga", 0.6667, 0.1667, 0.1675], ["Ga", 0.8333, 0.5, 0.1675], ["Ga", 0.0, 0.8333, 0.1675], ["Ga", 1.0, 0.3333, 0.1675], ["N", 0.0, 0.5, 0.1813], ["N", 0.1667, 0.8333, 0.1813], ["N", 0.0, 0.0, 0.1813], ["N", 0.1667, 0.3333, 0.1813], ["N", 0.3333, 0.6667, 0.1813], ["N", 0.3333, 0.1667, 0.1813], ["N", 0.5, 0.5, 0.1813], ["N", 0.6667, 0.8333, 0.1813], ["N", 0.5, 0.0, 0.1813], ["N", 0.6667, 0.3333, 0.1813], ["N", 0.8333, 0.6667, 0.1813], ["N", 0.8333, 0.1667, 0.1813], ["Ga", 0.0, 0.5, 0.2233], ["Ga", 0.1667, 0.8333, 0.2233], ["Ga", 0.0, 0.0, 0.2233], ["Ga", 0.1667, 0.3333, 0.2233], ["Ga", 0.3333, 0.6667, 0.2233], ["Ga", 0.3333, 0.1667, 0.2233], ["Ga", 0.5, 0.5, 0.2233], ["Ga", 0.6667, 0.8333, 0.2233], ["Ga", 0.5, 0.0, 0.2233], ["Ga", 0.6667, 0.3333, 0.2233], ["Ga", 0.8333, 0.6667, 0.2233], ["Ga", 0.8333, 0.1667, 0.2233], ["N", 0.1667, 0.6667, 0.2371], ["N", 0.3333, 1.0, 0.2371], ["N", 0.1667, 0.1667, 0.2371], ["N", 0.3333, 0.5, 0.2371], ["N", 0.5, 0.8333, 0.2371], ["N", 0.5, 0.3333, 0.2371], ["N", 0.6667, 0.6667, 0.2371], ["N", 0.8333, 1.0, 0.2371], ["N", 0.6667, 0.1667, 0.2371], ["N", 0.8333, 0.5, 0.2371], ["N", 0.0, 0.8333, 0.2371], ["N", 1.0, 0.3333, 0.2371], ["H", 0.3333, 1.0, 0.259], ["H", 0.1667, 0.1667, 0.259], ["H", 0.3333, 0.5, 0.259], ["H", 0.5, 0.8333, 0.259], ["H", 0.6667, 0.6667, 0.259], ["H", 0.6667, 0.1667, 0.259], ["H", 0.8333, 0.5, 0.259], ["H", 0.0, 0.8333, 0.259], ["H", 1.0, 0.3333, 0.259], ["Zn", 0.7397, 0.9389, 0.8414], ["O", 0.1727, 0.9966, 0.6876], ["Hf", 0.6011, 0.117, 0.8737], ["O", 0.047, 0.3049, 0.834], ["O", 0.1523, 0.4915, 0.6844], ["Zn", 0.5197, 0.8559, 0.6583], ["O", 0.5304, 0.7013, 0.6868], ["Zn", 0.0174, 0.6749, 0.8349], ["O", 0.2624, 0.4574, 0.7856], ["O", 0.2162, 0.2671, 0.8651], ["O", 0.8397, 0.1689, 0.9595], ["Zn", 0.6662, 0.6692, 0.6595], ["O", 0.1423, 0.0084, 0.9042], ["O", 0.4983, 0.9836, 0.9615], ["O", 0.6089, 0.0212, 0.9097], ["Hf", 0.9915, 0.8551, 0.8826], ["O", 0.408, 0.1221, 0.8545], ["O", 0.6746, 0.5126, 0.6872], ["O", 0.9973, 0.6624, 0.687], ["O", 0.1231, 0.8679, 0.8464], ["O", 0.5191, 0.6906, 0.9107], ["O", 0.6009, 0.6699, 0.8017], ["Zn", 0.0169, 0.8426, 0.7656], ["O", 0.6004, 0.4673, 0.8732], ["Hf", 0.473, 0.8317, 0.9342], ["O", 0.3436, 0.5922, 0.8399], ["O", 0.6966, 0.5129, 0.922], ["O", 0.8372, 0.8356, 0.6909], ["Zn", 0.7992, 0.9869, 0.6703], ["O", 0.8318, 0.3248, 0.6896], ["Hf", 0.8201, 0.4851, 0.6692], ["Zn", 0.7541, 0.9678, 0.7672], ["Zn", 0.9813, 0.6655, 0.9465], ["O", 0.3375, 0.7705, 0.8991], ["O", 0.1436, 0.8059, 0.6421], ["O", 0.7029, 0.332, 0.7438], ["Hf", 0.9858, 0.3523, 0.9346], ["O", 0.3536, 0.6694, 0.9598], ["O", 0.3391, 0.1823, 0.6423], ["Zn", 0.182, 0.9806, 0.9428], ["O", 0.9844, 0.5155, 0.8638], ["O", 0.9791, 0.9933, 0.7586], ["O", 0.7862, 0.2915, 0.797], ["O", 0.3567, 0.3418, 0.9142], ["Hf", 0.6762, 0.1655, 0.7197], ["Zn", 0.8657, 0.0019, 0.9385], ["O", 0.8166, 0.0109, 0.8048], ["O", 0.8425, 0.6563, 0.8548], ["O", 0.3293, 0.8222, 0.6927], ["O", 0.4428, 0.0985, 0.7983], ["O", 0.989, 0.4998, 0.9612], ["O", 0.6395, 0.2947, 0.9629], ["O", 0.3286, 0.3373, 0.6903], ["O", 0.1601, 0.3213, 0.6438], ["O", 0.808, 0.1529, 0.8606], ["Hf", 0.2213, 0.5581, 0.756], ["O", 0.3391, 0.5977, 0.7218], ["O", 0.6656, 0.8416, 0.9577], ["O", 0.5284, 0.2318, 0.9031], ["O", 0.9899, 0.176, 0.9132], ["Zn", 0.4339, 0.6714, 0.7995], ["O", 0.3339, 0.1734, 0.9594], ["O", 0.6757, 0.3605, 0.6406], ["Hf", 0.1758, 0.6785, 0.6691], ["Zn", 0.6625, 0.5938, 0.7723], ["Zn", 0.3841, 0.0232, 0.6778], ["Zn", 0.172, 0.2024, 0.9348], ["Zn", 0.004, 0.0737, 0.798], ["O", 0.837, 0.8365, 0.911], ["O", 0.0085, 0.1618, 0.6899], ["Hf", 0.5154, 0.3355, 0.9384], ["O", 0.9903, 0.5375, 0.8075], ["Zn", 0.5085, 0.3329, 0.6635], ["O", 0.0215, 0.9982, 0.6426], ["O", 0.6379, 0.7446, 0.8557], ["O", 0.8412, 0.6699, 0.6425], ["O", 0.941, 0.9833, 0.8587], ["O", 0.8155, 0.1295, 0.7393], ["O", 0.3583, 0.7494, 0.7704], ["O", 0.1901, 0.1619, 0.8107], ["O", 0.9884, 0.4852, 0.643], ["O", 0.1591, 0.82, 0.9609], ["O", 0.5088, 0.9971, 0.7394], ["Hf", 0.3505, 0.5199, 0.6784], ["O", 0.643, 0.8158, 0.7429], ["Hf", 0.4917, 0.8179, 0.7212], ["Zn", 0.3197, 0.5029, 0.9341], ["O", 0.1897, 0.9042, 0.785], ["Hf", 0.6869, 0.6837, 0.9341], ["Hf", 0.6464, 0.5778, 0.8359], ["O", 0.7136, 0.3194, 0.8554], ["Hf", 0.8637, 0.4762, 0.7717], ["O", 0.9849, 0.6777, 0.9043], ["Hf", 0.1862, 0.1676, 0.6686], ["Hf", 0.0034, 0.1734, 0.8705], ["Hf", 0.7952, 0.4829, 0.8869], ["Hf", 0.2555, 0.3776, 0.8256], ["O", 0.4873, 0.5032, 0.6444], ["O", 0.5662, 0.5258, 0.7378], ["O", 0.6371, 0.9817, 0.6929], ["O", 0.0306, 0.0272, 0.9597], ["Zn", 0.1356, 0.6265, 0.8937], ["O", 0.5146, 0.508, 0.9597], ["O", 0.1606, 0.3471, 0.9595], ["Zn", 0.6653, 0.1545, 0.9423], ["O", 0.3268, 0.6574, 0.6442], ["Zn", 0.3754, 0.9474, 0.7702], ["Zn", 0.955, 0.0837, 0.7273], ["Zn", 0.5737, 0.375, 0.7217], ["Hf", 0.8924, 0.3533, 0.8337], ["Hf", 0.2631, 0.0323, 0.8209], ["O", 0.6919, 0.4749, 0.8023], ["O", 0.5203, 0.2037, 0.6959], ["Hf", 0.998, 0.8364, 0.6696], ["O", 0.8678, 0.6593, 0.7622], ["O", 0.4653, 0.982, 0.6431], ["Zn", 0.6878, 0.6949, 0.7174], ["O", 0.4402, 0.3935, 0.8329], ["O", 0.5373, 0.9294, 0.8532], ["O", 0.8316, 0.3467, 0.9111], ["O", 0.6775, 0.8405, 0.6411], ["O", 0.1523, 0.4751, 0.9104], ["Hf", 0.9851, 0.3126, 0.6679], ["Zn", 0.6008, 0.2719, 0.8028], ["Hf", 0.412, 0.2907, 0.8741], ["O", 0.0293, 0.505, 0.7488], ["O", 0.8512, 0.1568, 0.6424], ["O", 0.834, 0.6967, 0.963], ["Hf", 0.4622, 0.7362, 0.8696]]}, "definitions": "The barrier for holes is the channel's valence edge less the insulator's, and that for electrons is the insulator's conduction edge less the channel's. By our own rule, the glass's valence edge passes over one filled level for every 20 anions, which in oxides usually puts it 0.2 to 0.7 eV under the highest, and with nitrogen can put it further. Its conduction edge passes over up to as many empty levels that are spread over fewer than ten atoms.", "run_times": ["r²SCAN and HSE06 on the channel's crystal (4 atoms): 11 s on 16 vCPUs (Intel Xeon).", "melt, quench and vibrations of the glass with PET-MAD, 6 runs (115 atoms): 2,592 to 3,859 s each on 4 vCPUs (AMD EPYC).", "r²SCAN relaxation of the glass in the DFT code, 6 runs (115 atoms): 152 to 586 s each on 16 vCPUs (AMD EPYC, Intel Xeon).", "levels of the glass in the DFT code, once with HSE06 and twice with dielectric-dependent PBE0, 6 runs (115 atoms): 566 to 1,072 s each on 16 vCPUs (AMD EPYC, Intel Xeon).", "melt and quench of the insulator on the channel with PET-MAD, 10 runs (297 atoms): 714 to 2,907 s each on 16 vCPUs (AMD EPYC, Intel Xeon).", "r²SCAN relaxation of the stack in the DFT code, 10 runs (387 atoms): 479 to 3,977 s each on 16 vCPUs (AMD EPYC, Intel Xeon)."]}